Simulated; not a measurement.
{"formula": "BaCa2Bi2", "space_group": "P-3m1", "property": "lattice thermal conductivity", "of": {"temperature_K": 300}, "method": {"name": "the phonons' Boltzmann equation with three-phonon, four-phonon and isotope scattering, and wave-like tunnelling between branches, on forces from r²SCAN+rVV10", "program": "The DFT code, phono3py 4.13 and FourPhonon 1.3, with our own scripts for the force constants", "known_error": "In our test of r²SCAN near 300 K on 44 crystals that are bonded in three dimensions, it lay typically 13% above single crystals' measured values and 50% above polycrystals', and one in ten was off by a factor of 2."}, "notes": ["The crystal is taken as perfectly ordered, and any mixing of its elements on one kind of site, as in a solid solution, would usually lower the conductivity, and greatly if their masses differ widely.", "The conductivity is a mean over directions, for the perfect lattice as it is at 0 K, whether or not that survives to this temperature.", "The force constants were fitted to the forces in 114 randomly displaced supercells, with Born charges found by perturbation theory with r²SCAN.", "The strongest bonds set the cubic forces' share, which says little of a loosely held atom.", "The carriers' medians are weighted by the heat that each mode carries, and that of the free path needn't be the product of the other two. These medians follow whichever modes still carry the heat, so more scattering can raise them.", "Branches are counted from the lowest at each wavevector.", "The phonons' mesh has 2,601 wavevectors, and a listed mode's share of the heat is that of all its equivalent wavevectors together. The modes nearest Γ also stand for the longer waves that the mesh misses, so their shares, and those of the lowest frequencies, depend on the mesh.", "Tunnelling between branches is in the conductivity, and is left out of the shares of the heat and of the medians.", "The grains' walls are taken to scatter every phonon.", "Wavevectors q are in the reciprocal axes of the conventional cell.", "The vibrations are calculated without spin–orbit coupling, which can shift them with such heavy atoms.", "The remaining notes are on the crystal's structure and ground state.", "Without spin–orbit coupling, the gap in r²SCAN+rVV10 of a compound of Pb, Bi or Po can be far wider than the real one, as it is in PbTe and Bi₂Te₃.", "With spin–orbit coupling a gap in r²SCAN+rVV10 is usually too narrow, so it needn't be nearer the real one than the gap without."], "caution": "Some of these results are doubtful; see the notes after them.", "values": {"conductivity_W_per_m_K": 3.0, "conductivity_by_axis_W_per_m_K": {"a": 3.0, "b": 3.0, "c": 3.1}, "isotopically_pure_conductivity_W_per_m_K": 3.0, "conductivity_in_100_nm_grains_W_per_m_K": 2.0, "frequency_below_which_heat_is_carried_in_100_nm_grains_cm-1": {"50%": 44, "90%": 69}, "percent_of_heat_by_the_lowest_three_branches_in_100_nm_grains": 69, "lattice_thermal_diffusivity_mm2_per_s": 3.0, "isochoric_heat_capacity_MJ_per_m3_K": 1.01, "heat_carriers": {"median_free_path_nm": 37, "median_speed_km_per_s": 1.5, "median_lifetime_ps": 22, "percent_of_heat_capacity_that_carries_half_the_heat": 2.8}, "frequency_below_which_heat_is_carried_cm-1": {"50%": 39, "90%": 64}, "percent_of_heat_by_frequency_cm-1": {"0 to 10": 5, "10 to 20": 14, "20 to 30": 16, "30 to 40": 18, "40 to 50": 20, "50 to 60": 14, "60 to 70": 7, "70 to 80": 2, "over 80": 4}, "percent_of_heat_by_branch": {"1": 23, "2": 25, "3": 29, "4": 8, "5": 7, "6": 2, "7 to 15": 6}, "modes_that_carry_the_most_heat": [{"branch": 2, "at": "q = (1/17, 0, 1/9)", "equivalent_wavevectors": 6, "frequency_cm-1": 11, "speed_km_per_s": 1.9, "lifetime_ps": 220, "percent_of_heat": 1.9}, {"branch": 3, "at": "q = (0, 1/17, 1/9)", "equivalent_wavevectors": 6, "frequency_cm-1": 20, "speed_km_per_s": 3.1, "lifetime_ps": 71, "percent_of_heat": 1.8}, {"branch": 3, "at": "q = (1/17, 0, 0)", "equivalent_wavevectors": 6, "frequency_cm-1": 14, "speed_km_per_s": 3.1, "lifetime_ps": 58, "percent_of_heat": 1.6}, {"branch": 1, "at": "q = (1/17, 0, 1/9)", "equivalent_wavevectors": 6, "frequency_cm-1": 10, "speed_km_per_s": 1.5, "lifetime_ps": 240, "percent_of_heat": 1.4}, {"branch": 3, "at": "q = (0, 0, 1/9)", "equivalent_wavevectors": 2, "frequency_cm-1": 12, "speed_km_per_s": 2.7, "lifetime_ps": 170, "percent_of_heat": 1.4}, {"branch": 3, "at": "q = (1/17, 1/17, 1/9)", "equivalent_wavevectors": 12, "frequency_cm-1": 28, "speed_km_per_s": 3.0, "lifetime_ps": 25, "percent_of_heat": 1.0}, {"branch": 3, "at": "q = (1/17, 1/17, 0)", "equivalent_wavevectors": 6, "frequency_cm-1": 23, "speed_km_per_s": 3.0, "lifetime_ps": 48, "percent_of_heat": 1.0}, {"branch": 3, "at": "q = (1/17, 0, 1/9)", "equivalent_wavevectors": 6, "frequency_cm-1": 20, "speed_km_per_s": 3.2, "lifetime_ps": 35, "percent_of_heat": 0.9}], "heat_capacity_weighted_anharmonic_linewidth_percent_of_frequency": 1.2, "cubic_forces_at_classical_thermal_displacements_percent_of_harmonic": 20, "four_phonon_percent_of_heat_carrying_phonons_scattering": 12, "tunnelling_percent_of_conductivity": 1}, "structure": {"cell": {"a": 5.243, "c": 8.428}, "sites": [["Ba", "1a", 0, 0, 0], ["Ca", "2d", "1/3", "2/3", 0.3631], ["Bi", "2d", "1/3", "2/3", 0.7525]], "relaxed_in": "r²SCAN+rVV10", "starting_structure": "a calculated one from the Open Quantum Materials Database"}, "ground_state": {"method": "r²SCAN+rVV10", "program": "dft", "energy_above_hull_meV_per_atom": 0, "magnetic_order": "none"}, "notes_on_the_results": {"notes": ["The conductivity would be 16% higher without four-phonon scattering, and 1% lower in the relaxation-time approximation.", "Our own correction for the longest sound waves, which phono3py's mesh samples poorly, gives 6% of the conductivity.", "By the fitted force constants, the lowest optical mode at Γ is 56 cm⁻¹, moving the atoms mostly perpendicular to c, with 92% of its kinetic energy on Bi; and the lowest mode of the waves that double the cell, at A, is 37 cm⁻¹, moving the atoms mostly perpendicular to c, with 60% of its kinetic energy on Bi and 35% on Ba. Under 40 cm⁻¹ the fit can be off by tens of cm⁻¹, and can hide a weak instability. A mode can be low because its atoms are heavy, so these shares needn't show which atom is held most loosely.", "A separate calculation of its harmonic spectrum, by frozen waves, found no imaginary mode at its own wavevectors."]}, "run_times": {"this_property": ["Drawing of randomly displaced supercells: 1 s on 4 vCPUs (AMD EPYC).", "r²SCAN+rVV10 single point, 72 runs: from 8 s (25 atoms, 2×2×2 k-mesh) to 21 s (30 atoms, 18 k-points) on 16 vCPUs (AMD EPYC), summing to 15 min.", "r²SCAN+rVV10 single point, 46 runs: from 15 s (20 atoms, 8 k-points) to 24 s (20 atoms, 2×2×2 k-mesh) on 4 vCPUs (AMD EPYC), summing to 15 min.", "r²SCAN DFPT permittivity and Born charges with their ground state (5 atoms, 100 k-points, 245-point k-mesh for the density and further k-points of its own for the field's response): 84 s on 4 vCPUs (AMD EPYC).", "phono3py and FourPhonon, phonon Boltzmann transport with three-phonon scattering and randomly sampled four-phonon processes, after a fit of force constants to given forces (5 atoms, 2,601 three-phonon q-points): 2.6 min on 16 vCPUs (AMD EPYC).", "Together these used 5.8 vCPU-hours."]}}